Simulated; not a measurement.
{"formula": "Cs2NaFe(CN)6", "space_group": "P2_1/c", "property": "Bader charges", "method": {"name": "r²SCAN, with Bader's analysis of the density", "program": "our DFT code", "known_error": "In our tests on over 100 crystals, our DFT code's and VASP's mean charges of an element differed by 0.01 e in the median, and by about 0.3 e at most, in perchlorates, where our DFT code's match a calculation with all the electrons."}, "notes": ["A Bader charge is not an oxidation state: in a salt it's usually smaller, and in an alloy it also counts how the atoms share the space.", "Our own script averages the atoms' charges, and gives any maximum of the density on a bond between two like atoms of a non-metal or metalloid to those atoms.", "The remaining notes are on the crystal's structure and ground state.", "r²SCAN can choose the wrong magnetic order, or give one to a crystal that really has none."], "caution": "The crystal's structure or ground state is in some doubt; see the notes after the results.", "structure": {"cell": {"a": 7.544, "b": 7.745, "c": 13.24, "beta": 125.59}, "sites": [["Cs", "4e", 0.2643, 0.0481, 0.7499], ["Na", "2a", 0, 0, 0], ["Fe", "2d", 0.5, 0, 0.5], ["C", "4e", 0.2756, 0.014, 0.3259], ["C", "4e", 0.3236, 0.644, 0.0258], ["C", "4e", 0.3764, 0.1969, 0.5249], ["N", "4e", 0.139, 0.0229, 0.2198], ["N", "4e", 0.2174, 0.7325, 0.0419], ["N", "4e", 0.3061, 0.1825, 0.0428]], "relaxed_in": "r²SCAN", "starting_structure": "a measured one from the Crystallography Open Database"}, "values": {"mean_charges_e": {"Cs": 0.91, "Na": 0.9, "Fe": 1.22, "C": 0.81, "N": -1.46}, "mean_basin_volumes_Å3": {"Cs": 40.3, "Na": 8.6, "Fe": 7.8, "C": 11.1, "N": 23.9}}, "ground_state": {"method": "r²SCAN", "program": "our DFT code", "energy_above_hull_meV_per_atom": 95, "magnetic_order": "ferromagnetic", "kind_of_order_is_decided_in_this_method": false}, "notes_on_the_results": {"notes": ["The basins leave out 2% of the cell, where the density is under 0.001 electrons per bohr³.", "The remaining notes are on the crystal's structure and ground state.", "The magnetic order is undecided, since the lowest states are too close to rank with confidence. The spins lie 7.5 Å or more apart and hardly couple, so they would be paramagnetic at all but the lowest temperatures.", "The gap depends on the order: in r²SCAN and on the same k-points, another state, with opposed spins and no net moment, has a gap that is 0.05 eV wider.", "Without a U, the gap in r²SCAN of a compound with moments on an open d shell can be several times too narrow."]}, "run_times": {"this_property": ["Our DFT code, r²SCAN single point with Bader charges (32 atoms, 72 k-points, spin-polarised): 79 s on 16 vCPUs (Intel Xeon)."]}}